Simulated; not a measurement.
{"formula": "Zn5Se4S", "space_group": "P3m1", "property": "orbital make-up of the electronic states", "method": {"name": "r²SCAN, with Löwdin's projections of the states", "program": "our DFT code", "known_error": "In our tests on 61 crystals, our DFT code and VASP agreed within 0.05 eV on a centre and 1 point on a share nine times in ten, but another choice of orbitals often changes a share by 10 to 60% of itself, and typically moves a centre by 0.1 eV, or by 0.3 for an early metal's d and 0.7 for a metal's p."}, "notes": ["Our DFT code projects the states on free atoms' orbitals, made orthogonal by Löwdin's method, and our own script averages over energy, so counts and shares are approximate.", "A shell's centre is the mean energy of the middle 80% of its filled states, over all its element's atoms, and its marks are the means around their 10% and 90% points. Its count includes its share of the bonds, so a formally empty shell has one too.", "In our tests against measurement (in arXiv:1505.05245 and arXiv:2007.11150), r²SCAN put the d states of Zn and Cd 1.6 to 3.2 eV too high.", "Energies are from the valence-band top, and states are counted down to −17 eV. A shell may have gaps between its marks, so its centre is a mean and needn't be a level. Weight in a distant band can pull a mark far out, and the centre too.", "The shares of the highest filled and the lowest empty state are means over any states that are degenerate with them. Those within 0.3 eV can differ, since a flatter band nearby can outweigh that state.", "These states are calculated without spin–orbit coupling, which would split Se 4p.", "The remaining notes are on the crystal's structure and ground state.", "The gap in r²SCAN is typically 20 to 30% too narrow, by our tests."], "caution": "Some of these results are doubtful; see the notes after them.", "values": {"filled_shells": {"Zn 3d": {"electrons_per_atom": 10.0, "centre_eV": -6.49, "lower_mark_eV": -6.7, "upper_mark_eV": -5.9}, "Se 4p": {"electrons_per_atom": 5.2, "centre_eV": -2.55, "lower_mark_eV": -5.6, "upper_mark_eV": -0.9}, "S 3p": {"electrons_per_atom": 5.2, "centre_eV": -2.98, "lower_mark_eV": -5.9, "upper_mark_eV": -1.3}}, "shares_within_0.3_eV_of_the_valence_band_top_percent": {"Se 4p": 87, "Zn 3d": 7, "S 3p": 3, "the rest": 2}, "shares_within_0.3_eV_of_the_conduction_band_bottom_percent": {"Se 4p": 5, "S 3p": 2, "the rest": 92}, "shares_of_the_highest_filled_state_percent": {"Se 4p": 91, "Zn 3d": 7, "S 3p": 1, "the rest": 1}, "shares_of_the_lowest_empty_state_percent": {"the rest": 99}}, "structure": {"cell": {"a": 3.962, "c": 32.532}, "sites": [["Zn", "1a", 0, 0, 0], ["Zn", "1a", 0, 0, 0.1954], ["Zn", "1a", 0, 0, 0.3905], ["Zn", "1a", 0, 0, 0.5936], ["Zn", "1a", 0, 0, 0.7967], ["Zn", "1b", "1/3", "2/3", 0.0934], ["Zn", "1b", "1/3", "2/3", 0.2888], ["Zn", "1b", "1/3", "2/3", 0.4921], ["Zn", "1b", "1/3", "2/3", 0.6952], ["Zn", "1b", "1/3", "2/3", 0.8982], ["Se", "1a", 0, 0, 0.1197], ["Se", "1a", 0, 0, 0.3151], ["Se", "1a", 0, 0, 0.5182], ["Se", "1a", 0, 0, 0.7213], ["Se", "1a", 0, 0, 0.9243], ["Se", "1b", "1/3", "2/3", 0.4166], ["Se", "1b", "1/3", "2/3", 0.6197], ["Se", "1b", "1/3", "2/3", 0.8228], ["S", "1b", "1/3", "2/3", 0.0215], ["S", "1b", "1/3", "2/3", 0.2169]], "relaxed_in": "r²SCAN", "starting_structure": "a calculated one from the Alexandria database"}, "ground_state": {"method": "r²SCAN", "program": "our DFT code", "energy_above_hull_meV_per_atom": 12, "magnetic_order": "none"}, "notes_on_the_results": {"notes": ["The rest of the states lies in shells that aren't named, such as most elements' outer s, or in no orbital, as between the atoms. At the conduction-band bottom it is so large that the named shells are a poor description. Most metals' empty p shells aren't projected on, so their neighbours' counts and shares take in part of that weight."]}, "run_times": {"this_property": ["Our DFT code, r²SCAN single point with density of states (20 atoms, 147 k-points, 768-point k-mesh for the density of states): 67 s on 16 vCPUs (AMD EPYC)."]}}